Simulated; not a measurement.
{"formula": "MnPd2Cu", "space_group": "Fm-3m", "property": "magnetic moments under pressure", "method": {"name": "r²SCAN, from cells of slightly less and more volume with the shape and atoms relaxed, at 0 K", "program": "dft", "known_error": "In our tests of r²SCAN on three strongly magnetic metals, the net moment's fall with pressure was within 12% of the measured one in two of them, but three times too small in YFe₂, and in 29 crystals whose d ln m/d ln V was 1 or more, another meta-GGA found no magnetic order in half, and typically differed by a factor of two in the rest."}, "notes": ["The remaining notes are on the crystal's structure and ground state.", "r²SCAN can give a metal moments that are too large, or that the real one lacks, and can choose the wrong order."], "values": {"log_moment_slope_with_log_volume": 0.17, "hydrostatic_bulk_modulus_GPa": 155}, "structure": {"cell": {"a": 6.08}, "sites": [["Mn", "4a", 0, 0, 0], ["Pd", "8c", 0.25, 0.25, 0.25], ["Cu", "4b", 0.5, 0.5, 0.5]], "relaxed_in": "r²SCAN", "starting_structure": "a calculated one from the Open Quantum Materials Database"}, "ground_state": {"method": "r²SCAN", "program": "dft", "energy_above_hull_meV_per_atom": 14, "magnetic_order": "ferromagnetic"}, "notes_on_the_results": {"notes": ["With 2% less and more volume (steps of 0.02 in ln V), and the shape and atoms relaxed, in the same magnetic order, the pressure changes by +3.25 and −2.94 GPa, which is a bulk modulus of 155 GPa.", "The integral of the spin density's size, which is 1.21 μB per atom, changes by −0.36% when squeezed and by +0.34% when stretched, so d ln m/d ln V is 0.17. The net moment changes by −0.016 and +0.015 μB per formula unit.", "The remaining notes are on the crystal's structure and ground state.", "The crystal lies 14 meV per atom above another structure of this formula, one from OQMD in space group P4/mmm."]}, "run_times": {"this_property": ["r²SCAN relaxation in a fixed cell, 3 runs (4 atoms, 16×16×16 k-mesh, spin-polarised, 1 step): 9 to 11 s each on 16 vCPUs (Intel Xeon), summing to 30 s."]}}